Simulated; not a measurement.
{"series": "Knocking Al, kicked with one shared ligand, off bare α-Al₂O₃(0001), along the normal, after a modification (O replaced by 2 F)", "what_changes": "the coverage, and with it the site", "about": "These values are gathered from the members' own records, and the series may have further members that aren't given here. A pair of members is compared in the methods that have both. The methods disagree on it if two put it in opposite orders, each by more than any stated margin, and it's otherwise too close to tell if one is within that margin. Signs are counted likewise. A percentage is null where the mean size is within the margin. Agreement between methods doesn't show that they're right.", "quantities": [{"quantity": "the least kick that takes it off, in eV", "methods_and_checks": ["Molecular dynamics in r²SCAN in VASP, on few k-points, with each threshold found to within 3%. Where surfaces are compared, each has one site, chosen for its few bonds to the host, and beside a foreign atom if any is. It needn't be the easiest site. A group's atoms all get the same velocity, and the threshold for a recoil of just one of them could be quite different. A sample was searched again in other functionals. Three thresholds in r²SCAN were checked against electron-beam damage. A threshold's largest part is the energy to free an atom, which was checked by 24 elements' cohesive energies, without zero-point or spin–orbit terms. In r²SCAN those are a mean of 0.36 eV (6%) off, and the differences between elements 0.51 eV (25%), of which 94% have the right sign. The three thresholds meet the marks that were set beforehand, and those differences miss theirs, of 20%. Neither check has a surface of this sort, so it's unchecked."], "members": [{"member": "1 in the cell, or 0.7 per nm²: AlF from atom 108, with 7 bonds to Al and O", "note": "A weaker kick tears the group apart, so this doesn't show how strongly its leading atom is held. It probably has to squeeze past another atom. Its own record lists doubts.", "r²SCAN": 38.8}, {"member": "7 in the cell, or 5.1 per nm²: AlF from atom 123, with 5 bonds to Al, F and O", "note": "AlF₂ leaves. After a weaker kick it comes back while moving fast sideways, and might then bounce off.", "r²SCAN": 15.5}, {"member": "10 in the cell, or 7.3 per nm²: AlF from atom 116, with 6 bonds to Al, F and O", "note": "AlF₃ leaves. After a weaker kick it comes back while moving fast sideways, and might then bounce off. Its own record lists doubts.", "r²SCAN": 8.82}, {"member": "14 in the cell, or 10.2 per nm²: AlF from atom 116, with 5 bonds to Al, F and O", "note": "AlF₃ leaves. Its own record lists doubts.", "r²SCAN": 18.3}]}, {"quantity": "the frozen removal energy, in eV", "methods_and_checks": ["In VASP, on few k-points. The energy to take the kicked atoms far away with every atom frozen, theirs and the slab's, as single points on the r²SCAN structure. The slab and the free atoms are each neutral, and each the lowest that a few starting spins led to. The other methods start from r²SCAN's electronic states, and only rVV10 has long-range dispersion. Nothing relaxes, so it's more than a desorption energy. It can't be measured."], "members": [{"member": "1 in the cell, or 0.7 per nm²: AlF from atom 108, with 7 bonds to Al and O", "note": "Its own record lists doubts.", "r²SCAN": 14.21, "r²SCAN+rVV10": 14.49, "PBEsol": 13.39, "RPBE": 11.54, "HSE06": 14.21}, {"member": "7 in the cell, or 5.1 per nm²: AlF from atom 123, with 5 bonds to Al, F and O", "r²SCAN": 12.82, "r²SCAN+rVV10": 13.06, "PBEsol": 12.38, "RPBE": 10.75, "HSE06": 12.48}, {"member": "10 in the cell, or 7.3 per nm²: AlF from atom 116, with 6 bonds to Al, F and O", "note": "Its own record lists doubts.", "r²SCAN": 13.77, "r²SCAN+rVV10": 13.99, "PBEsol": 12.85, "RPBE": 11.23, "HSE06": 13.9}, {"member": "14 in the cell, or 10.2 per nm²: AlF from atom 116, with 5 bonds to Al, F and O", "note": "Its own record lists doubts.", "r²SCAN": 14.23, "r²SCAN+rVV10": 14.46, "PBEsol": 13.47, "RPBE": 11.74, "HSE06": 14.28}], "agreement": {"margin": 0.1, "all methods": {"on_each_member's_sign": {"agree": 4, "disagree": 0}, "on_each_pair's_order": {"agree": 5, "disagree": 0, "too_close_to_tell": 1}}, "r²SCAN+rVV10 against r²SCAN": {"on_each_member's_sign": {"agree": 4, "disagree": 0}, "on_each_pair's_order": {"agree": 5, "disagree": 0, "too_close_to_tell": 1}, "mean_difference": 0.243, "mean_absolute_difference_as_percent_of_the_mean_size": 1.8, "mean_absolute_difference_in_changes_between_members_as_percent_of_their_mean_size": 4.1}, "PBEsol against r²SCAN": {"on_each_member's_sign": {"agree": 4, "disagree": 0}, "on_each_pair's_order": {"agree": 5, "disagree": 0, "too_close_to_tell": 1}, "mean_difference": -0.735, "mean_absolute_difference_as_percent_of_the_mean_size": 5.3, "mean_absolute_difference_in_changes_between_members_as_percent_of_their_mean_size": 32.1}, "RPBE against r²SCAN": {"on_each_member's_sign": {"agree": 4, "disagree": 0}, "on_each_pair's_order": {"agree": 5, "disagree": 0, "too_close_to_tell": 1}, "mean_difference": -2.44, "mean_absolute_difference_as_percent_of_the_mean_size": 17.8, "mean_absolute_difference_in_changes_between_members_as_percent_of_their_mean_size": 39.6}, "HSE06 against r²SCAN": {"on_each_member's_sign": {"agree": 4, "disagree": 0}, "on_each_pair's_order": {"agree": 5, "disagree": 0, "too_close_to_tell": 1}, "mean_difference": -0.04, "mean_absolute_difference_as_percent_of_the_mean_size": 0.9, "mean_absolute_difference_in_changes_between_members_as_percent_of_their_mean_size": 31.3}}}]}